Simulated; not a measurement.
{"title": "Selective deposition: MoCl₅ [molybdenum pentachloride] on a layer of the inhibitor SiMe₃(NMe₂) [(dimethylamino)trimethylsilane] on bare Cu(100)", "layer": {"each_molecule_binds_by": "SiMe₃(NMe₂) → SiC₅H₁₄N* + ½ H₂", "molecules_in_the_full_cell": 2, "molecules_per_nm2": 2.0, "note": "The layer is taken as given here, whether or not it would form and last at a process's temperature."}, "notation": "A star marks what is bound to the surface, and an inhibitor's group is written as its formula in square brackets.", "series": [{"series": "Selective deposition: MoCl₅ [molybdenum pentachloride] on a layer of SiMe₃(NMe₂) [(dimethylamino)trimethylsilane] on each surface", "what_changes": "the surface"}, {"series": "Selective deposition: each precursor on a layer of SiMe₃(NMe₂) [(dimethylamino)trimethylsilane] on bare Cu(100)", "what_changes": "the precursor"}, {"series": "Selective deposition: MoCl₅ [molybdenum pentachloride] on a layer of each inhibitor on bare Cu(100)", "what_changes": "the inhibitor"}], "method": {"slab": "The slab was cut from the bulk crystal, with 4 atomic layers. The lowest 2 are held at the bulk's places. Learned potentials proposed the layer's packing. For this record DFT relaxed all but the 32 held atoms of the slab's 106 (Cu₆₄Si₂C₁₀H₂₈N₂), in a periodic cell of 10.07 by 10.07 Å at 90° (1.01 nm²) that is 25 Å high. Those atoms and that height are the full layer's.", "dft": "Plane-wave PAW DFT, with a cutoff of 510 eV (around which the plane waves fade out), a 2×2 mesh of k-points shifted from Γ by 0.5 and 0.5 of a step, Gaussian smearing of 0.2 eV and a dipole correction. Each gas is one molecule in a box, at the same cutoff. Structures were converged on r²SCAN+rVV10's own forces, to 0.05 eV/Å, or at worst 0.1, unless a doubt says otherwise, by our optimiser, in which a learned potential only chooses the next point. Each energy is then a single point with a search for lower electronic states, magnetic ones included. The values in optB88-vdW and rev-vdW-DF2 are such single points on r²SCAN+rVV10's structures, and not those methods' own minima or saddles.", "search": "The structures were proposed by the potential PET-MAD (PET-MAD-S 1.6, learned from r²SCAN without spin), with D3(BJ) added. For binding, the whole precursor was dropped on the layer from up to 32 starts, and the lowest were briefly annealed with the layer. A reaction's own start counts as bound too, unless the potential's way in to it has a hump that would hinder it. A lower start behind such a hump is noted, or listed as a reaction if it binds by over 1.8 eV. Each search's energies count from the lowest, in DFT, of a few forms of the layer alone, among them any lower one that it had itself made. These reactions were searched, unless a note says otherwise: the sort that is fastest on the clean face and up to two others, at the roomiest places that the layer leaves, and the likeliest of a few sorts of attack on the inhibitor. For each, the precursor was lowered into the layer from up to 32 starts, held with its bonds half made, and annealed. The lowest structures were climbed to saddles, or scanned along those bonds. Where the top was low, the precursor was also drawn back out by stages, to look for a higher point on its way in. DFT then converged the best path's top and its products, but didn't follow the path between them. A saddle has a negative curvature in DFT along the reacting bonds, and may have soft unstable motions besides. Where none was reached, the top is a structure that springs held, without the springs' energy, which can lie above or below the true saddle. Where the way in has a top too, the values are for the one whose free energy at 500 K is estimated to be higher, and each rate takes whichever is higher by its own method and temperature. A second learned potential also annealed some of the best structures, and its structure is used where DFT found that clearly lower. A lower pose or path, or another reaction altogether, may exist.", "warnings": "The optimiser's points go through the program's interface for dynamics, which can warn of a trajectory's energy whenever the search jumps to an unrelated structure. A real change of electronic state at a given structure shows against its single point, and is then listed as a doubt.", "states": "All of these are r²SCAN+rVV10's, unless a key names another method. An atom's number is its place in the cell, and a bonded neighbour is any atom within about 1.3 times the sum of the covalent radii, which at a saddle can be a mere contact. Energies count from the surface before the step, with any arriving gas far away. Atoms' moments are Hirshfeld's. The dipole is the whole cell's, and is positive where its positive end is on top. The room above a site is the mean distance to the inhibitors' nearest heavy atom from points 1.5, 3 and 4.5 Å above it, each counted up to 6 Å. Positions are those of the precursor and the atoms that hold it, with the vacuum along +z.", "rates": "Rates are by transition-state theory, from each named method's energies on r²SCAN+rVV10's structures, with a value for each temperature. The spread is the range of the methods' logarithms. rev-vdW-DF2 and optB88-vdW are close kin, so their agreement shows little. Gases are ideal, with their translation, rigid rotation, symmetry number and spin. Vibrations from the clean face are r²SCAN+rVV10's harmonic ones for the same sort of state without the inhibitor, so they leave out any entropy that crowding takes. Estimated vibrations come from a rule of ours, which turns a gas's rigid motions into soft vibrations and is fitted to calculated ones, so their prefactors are only typical ones. On 919 calculated states, most of them outside that fit, it misses the free energy's thermal part by 12% on average (about 13-fold in a rate at 280 °C), and by far more with bulky ligands, so it's shifted to match a like calculated state where there is one. Every site is taken to cover 0.2 nm², to match the calculated one, to ignore its neighbours and to trap each molecule that strikes it while it's empty. Desorption follows from that by detailed balance. “At once” marks a constant over kT/h, about 10¹³ s⁻¹, where this theory fails and no spread is given. A reaction's rate is how fast an unreacted site is converted for good, if that were its only reaction. A product can fall back until its by-product leaves, or until a further step uses it up, which is assumed to take a second. Only the time that a site spends unreacted is counted, so a rate can exceed that step's. A reaction with no barrier, whose product lies below the bound molecule, is taken straight from the gas, with no wait as that molecule, so its rate is an upper limit. The rate includes the wait for a molecule, so it can't exceed the collisions, and methods that all reach that limit may still differ on the barrier. Tunnelling, other conformers and a weakly bound molecule's free gliding are left out, so the spread isn't the whole error. These are single steps on an ideal face, and not rates of growth."}, "known_errors": ["This method's transition states missed our check against measurements: r²SCAN+rVV10 put 18 of 19, mostly of small molecules on silicon and metals, lower against the gas than experiments do, and was off by 0.38 eV on average (76% of their mean size, or 3.7 decades in a rate at 250 °C), and rev-vdW-DF2 by 0.30 eV (59%). A second check judged r²SCAN+rVV10's mean errors by pass marks that we fixed beforehand. Its measurements are mostly of small molecules, and its desorptions mostly of weakly bound ones, near 200 K. The 55 free-energy barriers to desorption from metals were 22% off, mostly too high, which passes, but is no better than guessing one value for all (rev-vdW-DF2 was 30% off, mostly too low, and misses). Without Au and Ag r²SCAN+rVV10's error is 32%, which would miss. The 31 on bare oxides and graphite were 18% off, which passes (rev-vdW-DF2 was 29% off, and misses). The 20 prefactors of desorption were 1.5 decades off, mostly too high, which only just passes, but is no better than guessing one value for all. The 16 free-energy barriers to a first reaction on metals were 26% off, mostly too low, which misses (rev-vdW-DF2 was 26% off, mostly too low, and misses). The 14 free-energy barriers to a layer's decomposition on metals were 51% off, mostly too high, which misses, and is no better than guessing one value for all (rev-vdW-DF2 was 50% off, and misses). The worst was four times too high, in a perfect layer that left its fragments no free site, and 3 more layers gave no value. The 10 chances that a precursor reacts at a collision were 4.2 decades off, too high in 8, which misses, and is no better than guessing one value for all (rev-vdW-DF2 was 4.0 decades off, too high in 8, and misses). About half of those references are our estimates from the dose that saturates a face, whereas the calculation is for its best site. The 12 chances that H₂ or CH₄ reacts at a collision with a metal were 1.6 decades off, too high in 12, which passes (rev-vdW-DF2 was 1.0 decades off, too high in 10, and passes). The 43 full layers' densities were 27% off, which misses. On metals the outcome was right for 42 of 43 molecules that react on heating, and 18 of 27 that leave whole, which misses. Another 5 of its slowest cases hadn't ended. No rate was checked for a precursor of Mo, Ru or Hf, on a native oxide, or for any precursor on a layer.", "The layer is one packing in a small periodic cell, on an ideal slab, and a missing molecule repeats in every cell. A real layer has a range of gaps, and boundaries and dirt, and can spread aside to make room. A co-reactant can also change it, as by hydrolysing a silane's remaining ligands. So these numbers don't say whether a real film grows. No barrier in a layer has been checked against a measurement.", "Forty cases on layers were searched again, from another seed and with twice the effort. In r²SCAN+rVV10, 76 bound states moved by 0.06 eV on average (5% of the binding), and three were lower by 0.2 to 0.9 eV. 126 reactions' tops moved by 0.15 eV (13% of their mean distance from the gas's level): 12 were lower by 0.2 to 1.3 eV, and 14 higher by 0.2 to 1.0. So the fastest rate at 250 °C moved over a hundredfold on 17 of 75 faces. Both searches share their potentials and their rules for sites, and can miss the same path.", "Outside the rates, energies are electronic ones, extrapolated to no smearing, with no zero-point, thermal or entropy terms and no spin–orbit coupling. They hold for this slab and coverage, and the slab's size wasn't varied for this case.", "These are calculated steps on ideal slabs, and no forecast of whether or where a film grows, even where the methods agree. A rule that we built on such steps called 22 of 50 published cases of selective deposition rightly (44%), where always saying “no selectivity” gets 25."], "on_the_full_layer": {"the_layer_alone": {"room_above_the_roomiest_site_Å": 2.8, "work_function_eV": 3.19, "dipole_e_Å": 0.79}, "binding": {"doubts": ["Some of these results are doubtful; see the notes after them."], "value": {"quantity": "adsorption energy of the whole precursor, which is negative where it binds", "eV": {"r²SCAN+rVV10": -2.11, "optB88-vdW": -1.69, "rev-vdW-DF2": -1.45}, "agreement": "The slab's 3 methods with dispersion agree on the sign, and span 0.66 eV, or 31% of r²SCAN+rVV10's value."}, "held_by": "the charge that it has traded with the surface, with no bond or hydrogen bond, going by distances", "shortest_distances_Å": {"its Cl to the face's Cu": 3.1}, "height_of_its_Mo_above_the_undisturbed_layer's_highest_heavy_atom_Å": 0.4, "bader_charge_of_the_bound_molecule_e": -0.88, "notes_on_the_results": {"doubts": ["The bound precursor is partly or wholly an ion, with no bond to the face or the layer. Such ions repel, so this binding holds only for about one to a cell, and doesn't show that they would fill the sites. No hybrid checked that transfer of charge, which semilocal functionals tend to overstate."]}}, "reactions": [{"sort": "scission of its Mo–Cl bond", "equation": "MoCl₅ → MoCl₄* + Cl*", "outcome": "DFT converged a saddle. On the way in between the inhibitors, the potential found no hump that lay above both its own top of the reaction and a level 1.1 eV under the gas. That top lies below the bound precursor, so no barrier from there was found.", "doubts": ["Some of these results are doubtful; see the notes after them."], "values": [{"quantity": "energy of the saddle, from the layer and the gas apart", "eV": {"r²SCAN+rVV10": -2.23, "optB88-vdW": -1.69, "rev-vdW-DF2": -1.43}, "agreement": "The slab's 3 methods with dispersion agree on the sign, and span 0.80 eV, or 36% of r²SCAN+rVV10's value."}, {"quantity": "that top less the same reaction's on the clean face, each from its own reactants apart, in its own cell and at its own best site, which needn't be the same one", "eV": {"r²SCAN+rVV10": 1.97, "optB88-vdW": 1.32, "rev-vdW-DF2": 1.52}, "agreement": "The slab's 3 methods with dispersion agree on the sign, and span 0.65 eV, or 33% of r²SCAN+rVV10's value."}, {"quantity": "reaction energy with all the products on the surface, from the layer and the gas apart", "eV": {"r²SCAN+rVV10": -2.92, "optB88-vdW": -2.27, "rev-vdW-DF2": -1.99}, "agreement": "The slab's 3 methods with dispersion agree on the sign, and span 0.93 eV, or 32% of r²SCAN+rVV10's value."}], "states": [{"state": "the reaction's top", "energy_eV": -2.23, "lengths_Å": {"Mo107–Cl108": 2.94, "Cl108–Cu63": 2.29}, "height_of_its_Mo_above_the_undisturbed_layer's_highest_heavy_atom_Å": -1.6, "bonded_neighbours_Å": {"Cu63": "Cl108 2.29, 8 Cu at 2.42 to 2.59", "Mo107": "C66 2.11, Cl112 2.30, Cl111 2.30, Cl109 2.49, Cl110 2.66, Cl108 2.94", "Cl108": "Cu63 2.29, Cu62 2.46, Mo107 2.94"}, "bader_charges_e": {"Cu63": 0.14, "Mo107": 1.7, "Cl108": -0.59}, "moments_muB": {"cell": 2.24, "Cu63": 0.0, "Mo107": 1.87, "Cl108": 0.01}, "work_function_eV": 4.68, "dipole_e_Å": -0.05}, {"state": "the products on the surface", "energy_eV": -2.92, "lengths_Å": {"Mo107–Cl108": 5.82, "Cl108–Cu63": 2.84}, "height_of_its_Mo_above_the_undisturbed_layer's_highest_heavy_atom_Å": -1.1, "bonded_neighbours_Å": {"Cu63": "8 Cu at 2.48 to 2.56", "Mo107": "C66 2.12, Cl112 2.32, Cl111 2.32, Cl109 2.50, Cl110 2.51", "Cl108": "Cu59 2.31, Cu60 2.35"}, "bader_charges_e": {"Cu63": 0.06, "Mo107": 1.59, "Cl108": -0.59}, "moments_muB": {"cell": 2.6, "Cu63": 0.0, "Mo107": 2.22, "Cl108": 0.0}, "work_function_eV": 5.1, "dipole_e_Å": -0.29}], "positions_Å": {"the reaction's top": "Cu49 5.08 -5.07 11.34; Cu50 5.02 -2.50 11.24; Cu61 2.54 -5.03 11.39; Cu62 2.49 -2.51 11.36; Cu63 2.54 0.08 11.28; C66 4.93 -0.59 13.84; Mo107 3.87 -2.22 14.64; Cl108 1.68 -0.99 13.12; Cl109 2.54 -4.03 13.56; Cl110 5.69 -3.49 13.19; Cl111 2.55 -1.16 16.20; Cl112 5.28 -2.90 16.31"}, "notes_on_the_results": {"doubts": ["Its saddle wasn't followed down to the reactants and the products."]}}, {"sort": "the reaction of a pose as DFT relaxed it", "equation": "MoCl₅ → its products* (Mo–Cl parted)", "outcome": "A pose that the learned potential had reached from the gas, with springs keeping the precursor whole, reacted as DFT relaxed it. No barrier before that pose was searched for.", "values": [{"quantity": "reaction energy with all the products on the surface, from the layer and the gas apart", "eV": {"r²SCAN+rVV10": -2.26, "optB88-vdW": -1.75, "rev-vdW-DF2": -1.49}, "agreement": "The slab's 3 methods with dispersion agree on the sign, and span 0.77 eV, or 34% of r²SCAN+rVV10's value."}], "states": [{"state": "the products on the surface", "energy_eV": -2.26, "height_of_its_Mo_above_the_undisturbed_layer's_highest_heavy_atom_Å": -1.5, "bonded_neighbours_Å": {"Mo107": "C66 2.12, Cl111 2.30, Cl112 2.31, Cl109 2.47, Cl108 2.64, Cl110 2.70"}, "bader_charges_e": {"Mo107": 1.75}, "moments_muB": {"cell": 2.1, "Mo107": 1.76}, "work_function_eV": 4.7, "dipole_e_Å": -0.06}]}], "not_searched": ["No further reaction was searched, since in the learned potential the precursor reacts freely with the face itself."], "rates": {"celsius": [250, 400, 550], "gas_pressure_Pa": 10, "log10_collisions_with_a_site_per_second": [4.1, 4.1, 4.0], "the_whole_molecule": {"vibrations": "estimated", "entropy_of_adsorption_J_per_mol_K_at_400_C_and_1_bar": -172, "desorption": {"log10_prefactor_per_second_at_400_C": 16.8, "arrhenius_activation_energy_eV_at_400_C": {"r²SCAN+rVV10": 1.96, "rev-vdW-DF2": 1.3, "optB88-vdW": 1.54}, "log10_rate_constant_per_second": {"r²SCAN+rVV10": [-2.1, 2.2, 4.8], "rev-vdW-DF2": [4.3, 7.1, 8.8], "optB88-vdW": [1.9, 5.3, 7.4], "spread": [6.4, 4.9, 4.0]}}, "log10_share_of_sites_taken_if_it_did_not_react": {"r²SCAN+rVV10": [0.0, 0.0, -0.8], "rev-vdW-DF2": [-0.4, -3.0, -4.8], "optB88-vdW": [0.0, -1.2, -3.3], "spread": [0.4, 3.0, 4.0]}}, "reactions": [{"equation": "MoCl₅ → MoCl₄* + Cl*", "vibrations": "from the clean face and estimated", "over_its_transition_state_from_the_bound_molecule": {"log10_rate_constant_per_second": {"r²SCAN+rVV10": ["at once", "at once", "at once"], "rev-vdW-DF2": [12.4, 12.4, 12.4], "optB88-vdW": [12.6, 12.6, 12.5]}}, "log10_reverse_rate_constant_per_second": {"r²SCAN+rVV10": [5.8, 7.3, 8.2], "rev-vdW-DF2": [7.1, 8.3, 9.1], "optB88-vdW": [6.9, 8.2, 8.9], "spread": [1.3, 1.0, 0.9]}, "log10_chance_that_a_colliding_molecule_reacts_before_it_leaves": {"r²SCAN+rVV10": [0.0, 0.0, -0.2], "rev-vdW-DF2": [0.0, -3.0, -5.5], "optB88-vdW": [0.0, -1.0, -3.8], "spread": [0.0, 3.0, 5.3]}, "log10_rate_per_site_per_second_if_it_were_the_only_reaction": {"r²SCAN+rVV10": [4.1, 4.1, 3.8], "rev-vdW-DF2": [4.1, 1.1, -1.5], "optB88-vdW": [4.1, 3.1, 0.3], "spread": [0.0, 3.0, 5.3]}}, {"equation": "MoCl₅ → its products* (Mo–Cl parted)", "note": "No barrier was found on the path to its product. By r²SCAN+rVV10 at 400 °C its product mostly falls back, so its rate rests on the assumed further step, and would be higher if that is quicker.", "vibrations": "estimated", "log10_rate_per_site_per_second_if_it_were_the_only_reaction": {"r²SCAN+rVV10": [4.1, 3.1, 0.2], "rev-vdW-DF2": [0.3, -2.6, -4.5], "optB88-vdW": [2.8, -0.7, -2.9], "spread": [3.8, 5.7, 4.7]}}]}}, "on_the_layer_with_one_molecule_missing": {"the_layer_alone": {"room_above_the_roomiest_site_Å": 4.5, "work_function_eV": 3.55, "dipole_e_Å": 0.62}, "binding": {"value": {"quantity": "adsorption energy of the whole precursor, which is negative where it binds", "eV": {"r²SCAN+rVV10": -4.73, "optB88-vdW": -3.61, "rev-vdW-DF2": -3.43}, "agreement": "The slab's 3 methods with dispersion agree on the sign, and span 1.30 eV, or 27% of r²SCAN+rVV10's value."}, "held_by": "bonding of its Mo to the face's Cu and bonding of its Cl to the face's Cu", "shortest_distances_Å": {"its Cl to the face's Cu": 2.39, "its Mo to the face's Cu": 2.65}, "height_of_its_Mo_above_the_undisturbed_layer's_highest_heavy_atom_Å": -2.4, "bader_charge_of_the_bound_molecule_e": -1.47}, "reactions": [{"sort": "scission of its Mo–Cl bond", "equation": "MoCl₅ → MoCl₄* + Cl*", "outcome": "DFT converged a saddle, which in the learned potential leads from the whole precursor to the products. On the way in between the inhibitors, the potential found no hump that lay above both its own top of the reaction and a level 1.1 eV under the gas.", "values": [{"quantity": "energy of the saddle, from the layer and the gas apart", "eV": {"r²SCAN+rVV10": -4.31, "optB88-vdW": -3.32, "rev-vdW-DF2": -3.11}, "agreement": "The slab's 3 methods with dispersion agree on the sign, and span 1.20 eV, or 28% of r²SCAN+rVV10's value."}, {"quantity": "barrier, from the bound precursor to the saddle", "eV": {"r²SCAN+rVV10": 0.42, "optB88-vdW": 0.3, "rev-vdW-DF2": 0.32}, "agreement": "The slab's 3 methods with dispersion span 0.12 eV, or 29% of r²SCAN+rVV10's value."}, {"quantity": "that top less the same reaction's on the clean face, each from its own reactants apart, in its own cell and at its own best site, which needn't be the same one", "eV": {"r²SCAN+rVV10": -0.11, "optB88-vdW": -0.31, "rev-vdW-DF2": -0.15}, "agreement": "The slab's 3 methods with dispersion agree on the sign, and span 0.20 eV, or 182% of r²SCAN+rVV10's value."}, {"quantity": "reaction energy with all the products on the surface, from the layer and the gas apart", "eV": {"r²SCAN+rVV10": -4.52, "optB88-vdW": -3.49, "rev-vdW-DF2": -3.31}, "agreement": "The slab's 3 methods with dispersion agree on the sign, and span 1.21 eV, or 27% of r²SCAN+rVV10's value."}], "states": [{"state": "the reaction's top", "energy_eV": -4.31, "lengths_Å": {"Mo86–Cl87": 3.35, "Cl87–Cu64": 2.27}, "height_of_its_Mo_above_the_undisturbed_layer's_highest_heavy_atom_Å": -2.3, "bonded_neighbours_Å": {"Cu64": "Cl87 2.27, 8 Cu at 2.46 to 2.62", "Mo86": "Cl90 2.32, Cl91 2.37, Cl88 2.45, Cl89 2.49, Cu52 2.54, Cu51 2.98", "Cl87": "Cu64 2.27, Cu63 2.45"}, "bader_charges_e": {"Cu64": 0.17, "Mo86": 1.47, "Cl87": -0.59}, "moments_muB": {"cell": 2.74, "Cu64": 0.01, "Mo86": 2.28, "Cl87": 0.01}, "work_function_eV": 4.76, "dipole_e_Å": -0.09}, {"state": "the products on the surface", "energy_eV": -4.52, "lengths_Å": {"Mo86–Cl87": 4.31, "Cl87–Cu64": 2.46}, "height_of_its_Mo_above_the_undisturbed_layer's_highest_heavy_atom_Å": -2.4, "bonded_neighbours_Å": {"Cu64": "8 Cu at 2.43 to 2.60, Cl87 2.46", "Mo86": "Cl90 2.31, Cl91 2.42, Cl88 2.46, Cl89 2.48, Cu52 2.47, Cu51 2.98", "Cl87": "Cu60 2.32, Cu59 2.44, Cu64 2.46, Cu63 2.66"}, "bader_charges_e": {"Cu64": 0.15, "Mo86": 1.37, "Cl87": -0.57}, "moments_muB": {"cell": 2.73, "Cu64": 0.0, "Mo86": 2.32, "Cl87": 0.0}, "work_function_eV": 4.56, "dipole_e_Å": 0.03}], "positions_Å": {"the reaction's top": "Cu49 5.07 5.03 11.43; Cu51 5.04 0.03 11.40; Cu52 5.02 2.52 11.19; Cu56 7.51 2.42 11.39; Cu63 2.46 0.00 11.38; Cu64 2.57 2.62 11.33; Mo86 5.12 1.96 13.67; Cl87 1.83 1.54 13.18; Cl88 4.83 -0.47 13.65; Cl89 5.30 4.45 13.65; Cl90 4.17 2.15 15.78; Cl91 7.48 1.70 13.67"}}], "not_searched": ["No further reaction was searched, since in the learned potential the precursor reacts freely with the face itself."], "note_on_the_rates": "The bound precursor hardly leaves at these temperatures, so its metal is taken up however slowly it then reacts.", "rates": {"celsius": [250, 400, 550], "gas_pressure_Pa": 10, "log10_collisions_with_a_site_per_second": [4.1, 4.1, 4.0], "the_whole_molecule": {"vibrations": "estimated", "entropy_of_adsorption_J_per_mol_K_at_400_C_and_1_bar": -186, "desorption": {"log10_prefactor_per_second_at_400_C": 17.6, "arrhenius_activation_energy_eV_at_400_C": {"r²SCAN+rVV10": 4.65, "rev-vdW-DF2": 3.35, "optB88-vdW": 3.53}, "log10_rate_constant_per_second": {"r²SCAN+rVV10": [-27.2, -17.2, -10.9], "rev-vdW-DF2": [-14.7, -7.5, -3.0], "optB88-vdW": [-16.5, -8.9, -4.1], "spread": [12.5, 9.7, 7.9]}}, "log10_share_of_sites_taken_if_it_did_not_react": {"r²SCAN+rVV10": [0.0, 0.0, 0.0], "rev-vdW-DF2": [0.0, 0.0, 0.0], "optB88-vdW": [0.0, 0.0, 0.0], "spread": [0.0, 0.0, 0.0]}}, "reactions": [{"equation": "MoCl₅ → MoCl₄* + Cl*", "note": "By r²SCAN+rVV10 at 250 °C its product mostly falls back, so its rate rests on the assumed further step, and would be higher if that is quicker, as when its parts move apart on the metal or one of them desorbs.", "vibrations": "from the clean face and estimated", "over_its_transition_state_from_the_bound_molecule": {"log10_prefactor_per_second_at_400_C": 13.2, "arrhenius_activation_energy_eV_at_400_C": {"r²SCAN+rVV10": 0.48, "rev-vdW-DF2": 0.38, "optB88-vdW": 0.35}, "log10_rate_constant_per_second": {"r²SCAN+rVV10": [8.6, 9.6, 10.3], "rev-vdW-DF2": [9.6, 10.4, 10.9], "optB88-vdW": [9.8, 10.6, 11.0], "spread": [1.2, 1.0, 0.7]}}, "log10_reverse_rate_constant_per_second": {"r²SCAN+rVV10": [10.5, 10.9, 11.2], "rev-vdW-DF2": [10.6, 11.0, 11.3], "optB88-vdW": [10.8, 11.2, 11.4], "spread": [0.3, 0.3, 0.2]}, "log10_rate_of_first_reaching_its_product_per_site_per_second": {"r²SCAN+rVV10": [4.1, 4.1, 4.0], "rev-vdW-DF2": [4.1, 4.1, 4.0], "optB88-vdW": [4.1, 4.1, 4.0], "spread": [0.0, 0.0, 0.0]}, "log10_rate_per_site_per_second": {"r²SCAN+rVV10": [-1.8, -1.3, -0.9], "rev-vdW-DF2": [-1.0, -0.6, -0.4], "optB88-vdW": [-1.0, -0.6, -0.4], "spread": [0.8, 0.7, 0.5]}}]}}, "run_times": ["annealing of the layer with the learned potential PET-MAD and D3(BJ), 2 runs (85 to 106 atoms): 174 to 254 s each on 16 vCPUs (AMD EPYC, Intel Xeon).", "search for the precursor's poses on the layer with the learned potential PET-MAD and D3(BJ), 2 runs (91 to 112 atoms): 429 to 496 s each on 16 vCPUs (Intel Xeon).", "search for the precursor's reaction in the layer with the learned potential PET-MAD and D3(BJ), 2 runs (91 to 112 atoms): 1,787 to 2,092 s each on 16 vCPUs (Intel Xeon).", "r²SCAN+rVV10 relaxation of a molecule in the DFT code, with the learned potential PET-MAD choosing the steps (6 atoms): 102 s on 8 vCPUs (AMD EPYC).", "r²SCAN+rVV10 single point of a molecule in the DFT code, with a search for lower electronic states (6 atoms): 49 s on 8 vCPUs (AMD EPYC).", "r²SCAN+rVV10 relaxation, with the learned potential PET-MAD choosing the steps, 11 runs (85 to 112 atoms): 110 to 1,871 s each on 16 vCPUs (AMD EPYC, Intel Xeon).", "anneals by molecular dynamics, and relaxations with a learned potential, and not DFT, 5 runs (91 to 112 atoms): 49 to 187 s each on one shared H100.", "r²SCAN+rVV10 single point, with a search for lower electronic states, 9 runs (85 to 112 atoms): 312 to 1,062 s each on 16 vCPUs (AMD EPYC, Intel Xeon).", "r²SCAN+rVV10 search for a saddle in the DFT code, with the learned potential PET-MAD choosing the steps, 3 runs (91 to 112 atoms): 902 to 4,018 s each on 16 vCPUs (AMD EPYC, Intel Xeon).", "rev-vdW-DF2 single point, with a search for lower electronic states, 9 runs (85 to 112 atoms): 170 to 883 s each on 16 vCPUs (AMD EPYC, Intel Xeon).", "optB88-vdW single point, with a search for lower electronic states, 9 runs (85 to 112 atoms): 178 to 691 s each on 16 vCPUs (AMD EPYC, Intel Xeon).", "rev-vdW-DF2 single point of a molecule in the DFT code, with a search for lower electronic states (6 atoms): 35 s on 8 vCPUs (AMD EPYC).", "optB88-vdW single point of a molecule in the DFT code, with a search for lower electronic states (6 atoms): 52 s on 8 vCPUs (AMD EPYC)."]}